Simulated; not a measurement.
{"formula": "IrBe5", "space_group": "F-43m", "property": "optical response and colour of a metal", "method": {"name": "r²SCAN", "program": "dft", "known_error": "In our tests on 21 metals, its reflectance near 633 nm missed the measured one by 4 percentage points in the median, but by 19 to 28 in copper, TiN and AuAl₂, and in an earlier test by 38 in VN."}, "notes": ["The spectrum is that of independent particles, without local fields or spin–orbit coupling. The free electrons' damping isn't calculated, but taken as 0.1 eV. The transitions between bands are smeared by 0.1 eV, and their lifetimes, which would smooth peaks and dips, are left out.", "A reflectance is a flat surface's at normal incidence, and the colour is that of its mirror reflection in daylight. They and ε are means over polarisations. The film is free-standing and has that mean ε, and the sunlight is AM1.5G. The sphere is far smaller than the wavelength, and a value for a range is a mean over photon energy. The dip is the lowest clear local minimum from 390 to 750 nm, and its place is only rough.", "The lowest plasmon is taken as the first energy at which ε₁ rises through zero with an ε₂ under 2, or under 5 if that zero is sharp. The strongest peak of energy loss can lie far higher."], "structure": {"cell": {"a": 5.933}, "sites": [["Ir", "4a", 0, 0, 0], ["Be", "4c", 0.25, 0.25, 0.25], ["Be", "16e", 0.6252, 0.6252, 0.6252]], "relaxed_in": "r²SCAN", "starting_structure": "a calculated one, made by putting other elements into a structure from the Materials Project or the Crystallography Open Database and relaxing it with the learned potential PET-OMat"}, "values": {"unscreened_plasma_energy_of_free_electrons_eV": 5.99, "lowest_plasmon_eV": 1.94, "interband_onset_eV": null, "width_of_clear_window_above_plasmon_eV": 0.0, "reflectance_percent": {"450 nm": 34, "550 nm": 29, "633 nm": 17, "650 nm": 33}, "permittivity_at_633_nm": {"ε1": 0.47, "ε2": 2.3}, "dip_in_reflectance": {"wavelength_nm": 620, "reflectance_percent": 11}, "interband_ε2": {"0.5 eV": 25, "0.75 eV": 36, "1 eV": 16, "1.25 eV": 5.1, "1.5 eV": 4.1, "2 eV": 1.7, "3 eV": 9.8, "5 eV": 12}, "colour_CIELAB": {"L*": 58, "a*": -12, "b*": -12, "C*": 17}, "sunlight_absorbed_by_an_opaque_piece_percent": 44, "daylight_through_a_10_nm_film_percent": 59, "absorption_of_a_small_sphere_in_water_um2_per_um3": {"400 to 700 nm": 16, "700 to 1350 nm": 12}, "mean_interband_ε2_from_800_to_2500_nm": 17}, "ground_state": {"method": "r²SCAN", "program": "dft", "energy_above_hull_meV_per_atom": 0, "magnetic_order": "none"}, "notes_on_the_results": {"notes": ["With the transitions between bands, the lowest plasmon lies at 1.94 eV, where the mean ε₁ rises through zero and ε₂, with the free electrons' part, is 2.4. With such a loss a zero counts only if its width is under a fifth of its energy, and this one's width is 0.17 eV, which depends on the assumed damping.", "Up to 8 eV, the mean ε₂ of the transitions between bands has local peaks of 36 at 0.8 eV, 13 at 3.4 eV and 13 at 5.2 eV. It is already over 1 at 0.3 eV, the lowest energy that is looked at, so no onset is given. It is over 1 at the plasmon, so no clear window, in which it would stay under 1, opens there.", "Between 0.5 and 5 eV, a small sphere of it in water absorbs with its most prominent peak at 1.85 eV, where its cross-section for each volume is 51 μm² per μm³ and ε is −2.5 + 3.6i. The sphere's plasmon needs ε₁ near −3.5 and a small ε₂."]}, "run_times": {"this_property": ["r²SCAN single point with independent-particle optics (6 atoms, 11×11×11 k-mesh, 39 bands, k·p interpolation between the k-points): 20 s on 4 vCPUs (Intel Xeon)."]}}